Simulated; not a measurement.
{"formula": "AuAsSe", "space_group": "P2_1/c", "property": "refractive index and optical absorption", "method": {"name": "r²SCAN+rVV10 by independent particles, moved to HSE06's gap, without excitons, local fields, phonons or spin–orbit coupling", "program": "dft", "known_error": "In our tests on 54 crystals with direct gaps over 1.2 eV, it missed the refractive index measured below the gap by 3% on average, while Abbe numbers were about a quarter too high, and absorption near the edge was often only half the measured."}, "notes": ["Local fields would lower the index and the absorption most for light polarised perpendicular to its layers. In our tests on four layered semiconductors, that index less the one within the layers was 0.2 to 0.6 too high, so a large birefringence may be half the real one, and a small one many times too small or of the wrong sign. If p, d or f levels of Au form a band edge, spin–orbit coupling mixes them, which can brighten a weak or forbidden transition, though not one that parity forbids, and can shrink the spread between polarisations.", "Coordinates of k are in the reciprocal axes of the conventional cell.", "The remaining notes are on the crystal's structure and ground state.", "The crystal lies 21 meV per atom above another structure of this formula, one from our own calculations in space group Pbca."], "caution": "The crystal's structure or ground state is in some doubt; see the notes after the results.", "structure": {"cell": {"a": 5.953, "b": 8.196, "c": 5.944, "beta": 99.18}, "sites": [["Au", "4e", 0.2458, 0.0046, 0.2429], ["As", "4e", 0.3613, 0.1008, 0.6404], ["Se", "4e", 0.1704, 0.6044, 0.3292]], "relaxed_in": "r²SCAN+rVV10", "starting_structure": "a guess, made by putting other elements into another crystal's structure, and relaxing or resizing it with learned potentials"}, "values": {"refractive_index_at_long_wavelengths": 4.02, "electronic_permittivity": 16.2, "refractive_index_at_589_nm": 4.52, "refractive_index_at_589_nm_by_polarisation": {"at 46° from c": 4.36, "along b": 3.55, "at 37° from a": 5.56}, "birefringence_at_long_wavelengths": 1.209, "birefringence_at_589_nm": 2.01, "abbe_number": null, "onset_of_direct_absorption_at_1_per_μm_eV": 1.06, "onset_above_band_gap_eV": 0.67, "onset_of_direct_absorption_at_10_per_μm_eV": 1.45, "direct_absorption_at_589_nm_per_μm": 57, "efficiency_of_an_ideal_solar_cell_0.5_μm_thick_by_direct_absorption_percent": 5.8}, "ground_state": {"method": "r²SCAN+rVV10", "program": "dft", "energy_above_hull_meV_per_atom": 21, "magnetic_order": "none"}, "notes_on_the_results": {"notes": ["Every transition is moved up by 0.27 eV, which makes the least direct gap 0.92 eV, as in HSE06. The band gap in HSE06 is 0.39 eV, and without phonons nothing is absorbed between the two.", "The transition across r²SCAN+rVV10's least direct gap, at a point near k = (0.44, 0, 0.31), is weak: its Kane energy 2|p|²/m is 0.03 eV, as a mean over polarisations. The first transition at that point whose mean Kane energy is 1 eV or more lies 0.50 eV higher.", "Some polarisation reaches 1 per μm at 1.03 eV, and at 1.19 eV all of them do, a spread of 0.16 eV. The first polarisation lies at 35° from a and the last at 34° from a, 69° apart.", "Up to 8 eV, the mean ε₂, smoothed by 0.1 eV, has a peak of 22 at 2.1 eV.", "Light of 589 nm lies above the direct gap, so the index there is the real part of a complex one, which we haven't tested and which can change fast with the wavelength. The mean index doesn't rise from 656 nm to 486, where it is 4.66 and 2.89, so it has no Abbe number.", "Sunlight (AM1.5G) offers 67.1 mA/cm² above the band gap of 0.39 eV, of which a film 500 nm thick on a mirror, with no reflection at its front, absorbs 45.9 by direct transitions. With only the radiative loss of a perfect absorber with that gap, a film's efficiency would be 5.8%. With so indirect a gap a real film also absorbs with a phonon's help, as silicon does, and could be far more efficient.", "The onsets share the error of HSE06's gap. In our tests on 27 semiconductors to which it gave under 1 eV, HSE06 missed the measured gap by 0.2 eV on average.", "The remaining notes are on the crystal's structure and ground state.", "In r²SCAN+rVV10, a gap as narrow as this crystal's is often half the real one, or less."]}, "run_times": {"this_property": ["HSE06 single point with band energies, 3 runs (12 atoms, 60 k-points): from 41 s (bands at 8 k-points) to 43 s (bands at 10 k-points) on 16 vCPUs (AMD EPYC), summing to 2.1 min.", "r²SCAN+rVV10 single point with independent-particle optics (12 atoms, 120 k-points, 60-point k-mesh for the optics, 153 bands, k·p interpolation between the k-points): 27 s on 16 vCPUs (AMD EPYC).", "r²SCAN+rVV10 single point with independent-particle optics (12 atoms, 120 k-points, 1 k-point for the optics, 19 empty bands): 17 s on 16 vCPUs (AMD EPYC).", "Together these used 45 vCPU-minutes."]}}